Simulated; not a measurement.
{"formula": "Cd3SeS2", "space_group": "Fdd2", "property": "point defect", "of": {"defect": "F on Se's site"}, "method": {"name": "r²SCAN+rVV10 supercell at one k-point, searched from several starting structures in PBEsol, corrected for its size, and set against HSE06's band edges", "program": "VASP 6.6.1, with our DFT code for the band edges and the permittivity, and pydefect 0.10.1 for the correction"}, "notes": ["Charges from +1 to −1 were calculated, in a supercell of 72 atoms whose images lie 11.9 Å apart. There, at one mean-value k-point, away from Γ, VASP relaxed 13 defect structures with PBEsol, and then, with r²SCAN+rVV10, the best at each charge that the defect held. A relaxation stops, often at its first step in the second functional, once it is predicted to gain under 4 meV more in the first or 8 meV in the second, and that gain is counted. One that runs out of steps may have up to 50 meV left. The size correction (after Kumagai and Oba) uses a static permittivity of 9.3.", "The remaining notes are on the crystal's structure and ground state.", "The gap in r²SCAN+rVV10 is typically 20 to 30% too narrow, by our tests."], "caution": "Some of these results are doubtful; see the notes after them.", "values": {"host_band_gap_eV": 1.89, "stable_charges": [1, -1], "further_charges_may_be_stable": true, "transition_levels": [{"charges": "+1/-1", "above_valence_band_eV": 1.85, "below_conduction_band_eV": 0.04}], "formation_energy_with_fermi_level_at_valence_band_top_eV": {"+1": -0.41, "-1": 3.3}, "formation_energy_with_fermi_level_in_mid_gap_eV": 0.54, "growth_for_these_energies": {"favours_the_defect": "most", "chemical_potentials_from_elements_at_0_K_eV": {"F": -3.79, "Se": -1.45}, "in_equilibrium_with": ["elemental Cd", "solid CdSe from the Materials Project", "solid CdF₂ from the Materials Project"]}}, "structure": {"cell": {"a": 8.391, "b": 25.18, "c": 11.857}, "sites": [["Cd", "16b", 0.0003, 0.2462, 0], ["Cd", "16b", 0.007, 0.0815, 0.5045], ["Cd", "16b", 0.0073, 0.4174, 0.5066], ["Se", "16b", 0.0007, 0.3317, 0.1283], ["S", "8a", 0, 0, 0.1292], ["S", "8a", 0, 0, 0.6293], ["S", "16b", 0.0004, 0.1656, 0.1284]], "relaxed_in": "r²SCAN+rVV10", "starting_structure": "a calculated one from the Alexandria database"}, "ground_state": {"method": "r²SCAN+rVV10", "program": "our DFT code", "energy_above_hull_meV_per_atom": 5, "magnetic_order": "none"}, "notes_on_the_results": {"notes": ["Aligned by the mean electrostatic potential, HSE06's valence-band top lies 0.33 eV below r²SCAN+rVV10's, and its conduction-band bottom 0.25 eV above r²SCAN+rVV10's, whose gap is 1.31 eV with the supercell's settings. Unless it is said below, a deep level stays put while those edges move, so its depth changes by that edge's shift.", "The level (+1/−1) takes more than one electron at once, but there the charge 0 lies 0.02 eV higher by a hydrogen-like estimate, so near that a negative U isn't shown.", "At a charge of +1, it has 3 Cd at 2.34 to 2.37 Å, where Se had 4 Cd at 2.63 Å (of which 1 Cd is now 3.50 Å away), and lies 0.4 Å off the site. At a charge of −1, it has 3 Cd at 2.20 to 2.65 Å, where Se had 4 Cd at 2.63 Å (of which 1 Cd is now 3.13 Å away), and lies 1.2 Å off the site, and 2 Cd atoms have moved 0.7 to 0.8 Å towards the defect's site.", "These energies put the crystal 5 meV per atom above its competing phases of other formulas, which is within the functional's error, so it is taken as level with them, which narrows the chemical potentials' range or fixes them.", "F₂ is taken as no richer than at 1000 K and 1 bar, and all else is at 0 K. With the Fermi level less than 0.41 eV above the valence-band top its energy is below zero, so it would form until it had pushed the Fermi level back.", "The level (+1/−1) lies inside r²SCAN's own conduction band, and would leave the gap if it moved with that edge to HSE06's. The level (+1/−1) lies so near the conduction-band bottom that the charge −1 may not be stable. Only the nearest neighbours are listed, so longer bonds may be left out."], "on_the_method": {"known_error": "Twenty donors' levels were 0.15 eV from measured ones on average, but the seven deeper than 0.1 eV were 0.4 off and the worst 1.4; formation energies were 0.5 eV off for Schottky and Frenkel pairs, nearly all in halides, and a like calculation of neutral oxygen vacancies was 0.8 eV off."}}, "run_times": {"this_property": ["Our DFT code, r²SCAN single point (24 atoms, 25 k-points): 76 s on 4 vCPUs (AMD EPYC).", "Our DFT code, r²SCAN single point (24 atoms, 75 k-points): 25 s on 16 vCPUs (AMD EPYC).", "Our DFT code, r²SCAN single point with band energies (24 atoms, 25 k-points, bands at 33 k-points): 31 s on 16 vCPUs (AMD EPYC).", "Our DFT code, r²SCAN single point with band energies (24 atoms, 25 k-points, bands at 4 k-points): 43 s on 4 vCPUs (AMD EPYC).", "Our DFT code, HSE06 single point (24 atoms, 32 k-points): 5.1 min on 32 vCPUs (AMD EPYC).", "Our DFT code, r²SCAN single point with band energies (24 atoms, 32 k-points, bands at 4 k-points): 32 s on 4 vCPUs (AMD EPYC).", "Our DFT code, r²SCAN DFPT Γ-point phonons, permittivity and Born charges with their ground state (24 atoms, 48 k-points, 160-point k-mesh for the density and further k-points of its own for the field's response): 8.0 min on 16 vCPUs (AMD EPYC).", "pydefect, finite-size charge corrections, 11 runs: 2 s each on 4 vCPUs, summing to 22 s.", "Its runs, timed or not, include those on the perfect crystal, and any on an element, but not those behind its hull of competing phases."]}}